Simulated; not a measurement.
{"formula": "YMg7Ag5", "space_group": "Imm2", "property": "plasma frequency and Fermi velocity", "method": {"name": "r²SCAN", "program": "The DFT code and BoltzTraP2 26.3.1", "known_error": "In our tests on 28 metals, its plasma frequencies missed the measured ones by 13% in the median and were mostly too high, most of all in the magnets Fe and FeSn, at 1.7 and 2.6 times the measured."}, "notes": ["BoltzTraP2 interpolated the bands from 7480 irreducible k-points. The sums over the Fermi surface are at 300 K, without spin–orbit coupling. The plasma frequency is Drude's, unscreened. All electrons are taken to have one mean free path λ, which isn't calculated. Correlations that make electrons heavier are left out."], "values": {"plasma_frequency_eV": 4.31, "rms_fermi_velocity_1e5_m_per_s": 5.41, "resistivity_times_mean_free_path_1e-16_ohm_m2": 15.6, "lowest_plasma_frequency_eV": 4.24, "highest_plasma_frequency_eV": 4.45, "resistivity_times_mean_free_path_along_best_axis_1e-16_ohm_m2": 14.4, "resistivity_times_mean_free_path_along_worst_axis_1e-16_ohm_m2": 16.3}, "structure": {"cell": {"a": 5.59, "b": 9.759, "c": 9.629}, "sites": [["Y", "2a", 0, 0, 0], ["Mg", "2a", 0, 0, 0.3362], ["Mg", "2a", 0, 0, 0.6503], ["Mg", "2b", 0, 0.5, 0.2733], ["Mg", "4d", 0, 0.2962, 0.4988], ["Mg", "4d", 0, 0.3452, 0.9831], ["Ag", "2b", 0, 0.5, 0.7084], ["Ag", "8e", 0.2481, 0.2542, 0.2433]], "relaxed_in": "r²SCAN", "starting_structure": "a calculated one from the Alexandria database"}, "ground_state": {"method": "r²SCAN", "program": "dft", "energy_above_hull_meV_per_atom": 36, "magnetic_order": "none"}, "notes_on_the_results": {"notes": ["The plasma frequency is 4.45 eV along a, 4.24 along c and 4.24 along b, with a root mean square of 4.31. On their own k-mesh, these sums have 0.49 states per eV and atom at the Fermi level.", "The resistivity times λ is 14.4 × 10⁻¹⁶ Ω m² along a, 16.1 along b and 16.3 along c, with a harmonic mean of 15.6."]}, "run_times": {"this_property": ["r²SCAN single point with band energies, 20 runs (13 atoms, 160 k-points): from 25 s (bands at 59 k-points) to 1.9 min (bands at 935 k-points) on 16 vCPUs, summing to 19 min.", "BoltzTraP2, band interpolation and Boltzmann transport, 5 runs (13 atoms, 9 bands): from 5 s (59 irreducible k-points) to 46 s (2,702 irreducible k-points) on 4 vCPUs (Intel Xeon), summing to 76 s.", "BoltzTraP2, band interpolation and Boltzmann transport (13 atoms, 9 bands, 7,480 irreducible k-points): 3.0 min on 32 vCPUs (Intel Xeon).", "Together these used 6.7 vCPU-hours."]}}